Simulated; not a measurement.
{"formula": "SrFeTeO6", "space_group": "P-31c", "property": "orbital make-up of the electronic states", "method": {"name": "r²SCAN+U (U = 2.5 eV on Fe), with Löwdin's projections of the states", "program": "our DFT code", "known_error": "In our tests on eleven compounds of Cr to Ni, VASP's U, which acts on other orbitals than our DFT code's, gave the d states 1 to 9 points more of the valence edge, in one made the lowest empty state another band's, and moved the d states' centre up by up to 0.4 eV and the anion's p down by up to 0.6 in the five where those were compared, while another choice of orbitals often changes a share by 10 to 60% of itself."}, "notes": ["Our DFT code projects the states on free atoms' orbitals, made orthogonal by Löwdin's method, and our own script averages over energy, so counts and shares are approximate.", "A shell's centre is the mean energy of the middle 80% of its filled states, over all its element's atoms, and its marks are the means around their 10% and 90% points. Its count includes its share of the bonds, so a formally empty shell has one too.", "What a shell has below the lowest energy that is counted, as in the 2s bands of N, O and F, is left out, so its count can be short.", "Energies are from the valence-band top, and states are counted down to −12 eV, or −17 for Te 5s. A shell may have gaps between its marks, so its centre is a mean and needn't be a level. Weight in a distant band can pull a mark far out, and the centre too.", "The U lowers the filled states of the shell that it acts on and raises the empty ones, so these figures depend on its size.", "The shares of the highest filled and the lowest empty state are means over any states that are degenerate with them. Those within 0.3 eV can differ, since a flatter band nearby can outweigh that state.", "The rest of the states lies in shells that aren't named, such as most elements' outer s, or in no orbital, as between the atoms. Most metals' empty p shells aren't projected on, so their neighbours' counts and shares take in part of that weight.", "The empty d shell of Sr is projected on for the shares, and not for the counts.", "The d shell of Sr is wide enough to take in part of the neighbours' states, so its weight in the filled states can be too high.", "These states are calculated without spin–orbit coupling, which would split Te 5p.", "The remaining notes are on the crystal's structure and ground state.", "In our tests on oxides, the gap in r²SCAN with a U missed measured ones by 0.5 eV on average, and was about as often too wide as too narrow.", "r²SCAN+U can choose the wrong magnetic order, or give one to a crystal that really has none."], "caution": "The crystal's structure or ground state is in some doubt; see the notes after the results.", "values": {"filled_shells": {"Fe 3d": {"electrons_per_atom": 5.6, "centre_eV": -5.89, "lower_mark_eV": -7.3, "upper_mark_eV": -2.3}, "Te 5s": {"electrons_per_atom": 0.7, "centre_eV": -9.6, "lower_mark_eV": -9.9, "upper_mark_eV": -8.6}, "Te 5p": {"electrons_per_atom": 1.2, "centre_eV": -5.57, "lower_mark_eV": -6.9, "upper_mark_eV": -3.8}, "O 2p": {"electrons_per_atom": 5.0, "centre_eV": -2.87, "lower_mark_eV": -6.0, "upper_mark_eV": -1.2}}, "shares_within_0.3_eV_of_the_valence_band_top_percent": {"O 2p": 80, "Fe 3d": 16, "Sr 4d": 1, "the rest": 3}, "shares_within_0.3_eV_of_the_conduction_band_bottom_percent": {"O 2p": 68, "Fe 3d": 26, "Sr 4d": 1, "Te 5p": 1, "the rest": 4}, "shares_of_the_highest_filled_state_percent": {"O 2p": 82, "Fe 3d": 16, "the rest": 2}, "shares_of_the_lowest_empty_state_percent": {"O 2p": 63, "Fe 3d": 27, "Sr 4d": 3, "Te 5p": 1, "the rest": 5}, "other_spins_edge_below_the_valence_band_top_eV": 0.95, "other_spins_edge_above_the_conduction_band_bottom_eV": 1.33, "top_and_bottom_have_opposite_spins": false}, "structure": {"cell": {"a": 5.146, "c": 10.799}, "sites": [["Sr", "2b", 0, 0, 0], ["Fe", "2c", "1/3", "2/3", 0.25], ["Te", "2d", "2/3", "1/3", 0.25], ["O", "12i", -0.0034, 0.379, 0.1495]], "relaxed_in": "r²SCAN+U (U = 2.5 eV on Fe)", "starting_structure": "a calculated one from the Alexandria database"}, "ground_state": {"method": "r²SCAN+U", "program": "our DFT code", "energy_above_hull_meV_per_atom": 18, "magnetic_order": "ferromagnetic", "kind_of_order_is_decided_in_this_method": false}, "notes_on_the_results": {"notes": ["The remaining notes are on the crystal's structure and ground state.", "The magnetic order is undecided, since the lowest states are too close to rank with confidence.", "The gap depends on the order: in r²SCAN+U and on the same k-points, another state, with opposed spins and no net moment, has a gap that is 0.17 eV wider.", "A distortion to a lower symmetry strains the crystal by up to 2.6% and shifts atoms by up to 0.09 Å, which is averaged out in the structure that is given.", "The electrons with a U may settle in several states, and this is the lowest that a search found in this cell."]}, "run_times": {"this_property": ["Our DFT code, r²SCAN+U single point with density of states, 2 runs (18 atoms, 147 k-points, 1,014-point k-mesh for the density of states, spin-polarised): 92 to 98 s each on 16 vCPUs (AMD EPYC).", "Of these, the runs added for the analysis of the shells (methods run: r²SCAN+U) used 25 vCPU-minutes.", "Of these, the runs added for the analysis of the band edges (methods run: r²SCAN+U) used 26 vCPU-minutes.", "A calculation may also rest on runs that weren't added for it."]}}